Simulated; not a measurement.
{"formula": "KAgMnBr6", "space_group": "P312", "property": "electric field gradients and quadrupole couplings", "method": {"name": "r²SCAN+U+rVV10 (U = 1.7 eV on Mn)", "program": "dft", "known_error": "In our tests on 74 crystals, none a known magnet or with a U, 83 quadrupole couplings lay typically 10% from the measured ones, but small ones can be far off, and in four salts with nearly degenerate d orbitals Fe's Mössbauer splittings were mostly 1.6 to 3 times too large."}, "notes": ["The gradients are for atoms at rest. Vzz is the tensor's principal value of largest size. A coupling is the size of eQVzz/h, for the isotope's tabulated quadrupole moment Q (Stone, IAEA, INDC(NDS)-0833, 2021).", "The gradients are those of the magnetic state, whose order, uneven filling of the orbitals or slight distortion can give a site a gradient or an asymmetry that the structure's symmetry forbids. Where it makes a site's atoms differ, the largest is given. An NQR line leaves out the hyperfine field of that order, which would split it.", "The remaining notes are on the crystal's structure and ground state.", "r²SCAN+U+rVV10 can choose the wrong magnetic order, or give one to a crystal that really has none."], "caution": "The crystal's structure or ground state is in some doubt; see the notes after the results.", "structure": {"cell": {"a": 6.861, "c": 6.97}, "sites": [["K", "1a", 0, 0, 0], ["Ag", "1d", "1/3", "2/3", 0.5], ["Mn", "1f", "2/3", "1/3", 0.5], ["Br", "6l", 0.3773, 0.0035, 0.7221]], "relaxed_in": "r²SCAN+U+rVV10 (U = 1.7 eV on Mn)", "starting_structure": "a calculated one from the Alexandria database"}, "values": {"sites": {"K": {"Vzz_1e21_V_per_m2": -0.55, "asymmetry": 0.0, "isotope": "39K", "quadrupole_coupling_size_MHz": 0.804, "highest_NQR_line_MHz": 0.402}, "Ag": {"Vzz_1e21_V_per_m2": 1.06, "asymmetry": 0.0}, "Mn": {"Vzz_1e21_V_per_m2": 0.056, "asymmetry": 0.0, "isotope": "55Mn", "quadrupole_coupling_size_MHz": 0.446, "highest_NQR_line_MHz": 0.134}, "Br": {"Vzz_1e21_V_per_m2": 29.5, "asymmetry": 0.74, "Vzz_axis": "at 63° to its shortest bond (to Mn)", "isotope": "79Br", "quadrupole_coupling_size_MHz": 220, "highest_NQR_line_MHz": 120}}}, "ground_state": {"method": "r²SCAN+U+rVV10", "program": "dft", "energy_above_hull_meV_per_atom": 94, "magnetic_order": "antiferromagnetic"}, "notes_on_the_results": {"notes": ["By Löwdin's projections, Br's p orbital along the axis of Vzz holds 1.66 electrons, and the two across it 1.91 each on average. These counts move charge from anions to cations, so they compare only between sites with like neighbours, and to about 0.03 electron. In our tests such counts followed large changes of a gradient, but not always those of about 10%.", "The remaining notes are on the crystal's structure and ground state.", "The electrons with a U may settle in several states, and this is the lowest that a search found in this cell.", "The crystal has moments on Ag, which has no U, and in our tests on such compounds so narrow a gap in r²SCAN+U+rVV10 was typically a seventh of HSE06's."]}, "run_times": {"this_property": ["r²SCAN+U+rVV10 single point with electric field gradients (18 atoms, 196 k-points, spin-polarised): 56 s on 16 vCPUs (Intel Xeon).", "r²SCAN+U+rVV10 single point (18 atoms, 196 k-points, spin-polarised): 97 s on 16 vCPUs (Intel Xeon).", "Together these used 41 vCPU-minutes."]}}